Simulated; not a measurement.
{"formula": "Cd3ZnS4", "space_group": "P-43m", "property": "point defect", "of": {"defect": "S on Cd's site"}, "method": {"name": "r²SCAN supercell at one k-point, searched from several starting structures in PBEsol, corrected for its size, and set against HSE06's band edges", "program": "VASP 6.6.1, with our DFT code for the band edges and the permittivity, and pydefect 0.10.1 for the correction", "known_error": "This sort of defect wasn't checked systematically, but donors' levels deeper than 0.1 eV were 0.4 eV from measured ones on average, and anion vacancies' 0.6 eV; formation energies were 0.5 eV off for Schottky and Frenkel pairs, nearly all in halides, and a like calculation of neutral oxygen vacancies was 0.8 eV off."}, "notes": ["The remaining notes are on the crystal's structure and ground state.", "The gap in r²SCAN is typically 20 to 30% too narrow, by our tests."], "caution": "Some of these results are doubtful; see the notes after them.", "structure": {"cell": {"a": 5.753}, "sites": [["Cd", "3c", 0, 0.5, 0.5], ["Zn", "1a", 0, 0, 0], ["S", "4e", 0.2365, 0.2365, 0.2365]], "relaxed_in": "r²SCAN", "starting_structure": "a calculated one from the Materials Project"}, "values": {"host_band_gap_eV": 2.33, "stable_charges": [2, 1, 0, -2], "further_charges_may_be_stable": true, "transition_levels": [{"charges": "+2/+1", "above_valence_band_eV": 0.16, "below_conduction_band_eV": 2.17}, {"charges": "+1/0", "above_valence_band_eV": 0.79, "below_conduction_band_eV": 1.54}, {"charges": "0/-2", "above_valence_band_eV": 1.84, "below_conduction_band_eV": 0.5}], "formation_energy_with_fermi_level_at_valence_band_top_eV": {"+3": 1.3, "+2": 1.09, "+1": 1.25, "0": 2.04, "-1": 3.88, "-2": 5.71}, "formation_energy_with_fermi_level_in_mid_gap_eV": 2.04, "growth_for_these_energies": {"favours_the_defect": "most", "chemical_potentials_from_elements_at_0_K_eV": {"S": 0.0, "Cd": -1.62}, "in_equilibrium_with": ["the phases into which the crystal would decompose, in its place", "elemental S", "solid CdS from the Materials Project"]}, "opposite_growth": {"chemical_potentials_from_elements_at_0_K_eV": {"S": -1.62, "Cd": 0.0}, "in_equilibrium_with": ["the phases into which the crystal would decompose, in its place", "elemental Cd", "solid CdS from the Materials Project"], "adds_to_formation_energy_eV": 3.24}, "unpaired_electrons": {"+2": 0, "+1": 1, "0": 0, "-2": 0}, "capture_of_a_carrier": {"charge_before": 1, "captures": "electron", "zero_phonon_line_eV": 1.54, "relaxation_energy_eV": 0.4, "mean_phonon_energy_meV": 24, "huang_rhys_factor": null, "classical_barrier_to_nonradiative_capture_eV": 0.8, "emission_peak_if_radiative_eV": 1.14, "emission_width_at_300_K_eV": 0.35}}, "ground_state": {"method": "r²SCAN", "program": "our DFT code", "energy_above_hull_meV_per_atom": 13, "magnetic_order": "none"}, "notes_on_the_results": {"notes": ["Charges from +4 to −2 were calculated, in a supercell of 48 atoms whose images lie 10.0 Å apart. There, at one mean-value k-point, away from Γ, VASP relaxed 26 defect structures with PBEsol, and then, with r²SCAN, the best at each charge that the defect held. A relaxation stops, often at its first step in the second functional, once it is predicted to gain under 4 meV more in the first or 8 meV in the second, and that gain is counted. One that runs out of steps may have up to 50 meV left. The size correction (after Kumagai and Oba) uses a static permittivity of 9.1.", "Aligned by the mean electrostatic potential, HSE06's valence-band top lies 0.40 eV below r²SCAN's, and its conduction-band bottom 0.20 eV above r²SCAN's, whose gap is 1.73 eV with the supercell's settings. Unless it is said below, a deep level stays put while those edges move, so its depth changes by that edge's shift.", "The level (0/−2) takes more than one electron at once, but there the charge −1 lies 0.01 eV higher, so near that a negative U isn't shown.", "At a charge of +2, it has 3 S at 2.06 to 2.72 Å, where Cd had 4 S at 2.54 Å (of which 1 S is now 2.76 Å away), and lies 0.3 Å off the site. At a charge of +1, with one unpaired electron and 74% of the atoms' spin on three S, it has 2 S at 2.11 Å, where Cd had 4 S at 2.54 Å (of which 2 S are now 2.94 to 2.97 Å away), and lies 0.5 Å off the site. At a charge of 0, it has 3 S at 2.12 to 2.50 Å, where Cd had 4 S at 2.54 Å (of which 1 S is now 3.32 Å away), and lies 0.8 Å off the site. At a charge of −2, it has 1 S at 2.15 Å and 1 Cd at 2.57 Å, where Cd had 4 S at 2.54 Å (of which 3 S are now 3.12 to 3.58 Å away), and lies 1.8 Å off the site, and one S atom has moved 1.1 Å away from the defect's site.", "These energies put the crystal 13 meV per atom above its competing phases of other formulas, which is within the functional's error, so it is taken as level with them, which narrows the chemical potentials' range or fixes them.", "At a charge of +1 the defect can capture an electron from the conduction-band bottom, which frees 1.54 eV. The atoms then move, by 10.4 amu^½ Å in mass-weighted distance, and give 0.40 eV to phonons, so the emission peaks at 1.14 eV. Of that relaxation, 0.13 eV is the correction for the cell's size, mostly for the ions' polarisation beyond it. The motion and its forces are only those within the cell. By the forces that set off that motion, the phonons' mean energy is 24 meV, and so the Huang–Rhys factor is 17. That makes the band 0.23 eV wide at half its height in the cold, and 0.35 eV at 300 K. The two states' parabolas cross 0.80 eV up, which is the classical barrier to capture without light. Any error in HSE06's gap passes into these energies. Stiff modes rule the phonons' mean energy, and far softer ones the atoms' motion, so that Huang–Rhys factor can't be trusted. In our tests in GaN, this method's emission peaks were 0.15 to 0.9 eV too low.", "That near the valence-band top, and at so high a charge, (+2/+1) may not lie in the gap at all, given the error of the correction for the cell's size.", "With the Fermi level at the valence-band top, the formation energy is 2.17 eV at a charge of +4. By these runs that charge is never stable, and in a larger cell the defect may not keep it.", "At a charge of +3, where it isn't stable, the last carriers may be the band's own, which only so small a cell holds near the defect. The size correction reaches 1.7 eV, so the energy at a charge of +3 is less sure. The level (+2/+1) lies inside r²SCAN's own valence band, and would leave the gap if it moved with that edge to HSE06's. Only the nearest neighbours are listed, so longer bonds may be left out."]}, "run_times": {"this_property": ["Our DFT code, r²SCAN single point (8 atoms, 54 k-points): 11 s on 4 vCPUs (Intel Xeon).", "Our DFT code, HSE06 single point (8 atoms, 54 k-points): 15 s on 16 vCPUs (AMD EPYC).", "Our DFT code, r²SCAN single point with band energies (8 atoms, 5×5×5 k-mesh, bands at 4 k-points): 6 s on 4 vCPUs (AMD EPYC).", "Our DFT code, r²SCAN DFPT Γ-point phonons, permittivity and Born charges with their ground state (8 atoms, 5×5×5 k-mesh, further k-points of its own for the field's response): 21 s on 16 vCPUs (AMD EPYC).", "pydefect, finite-size charge corrections, 28 runs: 1 to 3 s each on 4 vCPUs (AMD EPYC), summing to 57 s.", "Its runs, timed or not, include those on the perfect crystal, and any on an element, but not those behind its hull of competing phases."]}}